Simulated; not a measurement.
{"formula": "CrTe2", "space_group": "P-3m1", "property": "cell", "units": {"volume": "Å³ per atom", "a": "Å", "c": "Å"}, "notes": ["A calculated cell leaves out zero-point and thermal expansion, unless its method names them.", "The starting structure is a calculated one from the Materials Project, with 3 atoms in the primitive cell.", "The ground states with a U are in PBE+U (U = 2.8 eV on Cr).", "Each ground state has the lowest of a few collinear magnetic orders, which needn't be the real crystal's.", "A method without structure_from relaxed the crystal itself. Its time sums all of its runs on this crystal, with any search of magnetic orders. A method with structure_from starts from that ground state, whose runs its time leaves out, and so does one with relaxed_again_from, which then relaxes the crystal by its own method. Runs on elements and free atoms, which many crystals share, are mostly left out too. Machines differ, so like runs' times can differ severalfold. K-points are counted before symmetry."], "notes_on_several_methods": [{"methods": ["LDA", "AM05", "BLYP", "PBE", "PBEsol", "revPBE", "RPBE", "BEEF-vdW", "optB86b-vdW", "optB88-vdW", "PBE+D3", "rev-vdW-DF2", "revPBE+D3", "rVV10", "vdW-DF-cx", "vdW-DF2", "vdW-DF3-opt2", "LAK", "MS2", "revTPSS", "r²SCAN", "r²SCAN+D3", "r²SCAN+D4", "r²SCAN+rVV10", "SCAN"], "note": "The ground state's runs didn't search the filling of the open d or f shell, so a state of lower energy, perhaps with a gap, may have been missed."}], "caution": "Some of these results are doubtful; see the notes after them.", "calculated": {"the local density approximation": [{"method": "LDA", "program": "our DFT code", "values": {"volume": 23.37, "a": 3.704, "c": 5.901}, "magnetic_order": "ferromagnetic", "vCPU_hours": 0.99, "longest_run": "Our DFT code, LDA relaxation (12 atoms, 336 k-points, spin-polarised, 2 steps): 59 s on 16 vCPUs (Intel Xeon)"}], "GGAs": [{"method": "AM05", "program": "VASP 6.6.1", "values": {"volume": 24.45, "a": 3.744, "c": 6.042}, "magnetic_order": "ferromagnetic, undecided"}, {"method": "BLYP", "program": "our DFT code", "values": {"volume": 30.22, "a": 3.943, "c": 6.732}, "magnetic_order": "ferromagnetic", "vCPU_hours": 0.58, "longest_run": "Our DFT code, BLYP relaxation (3 atoms, 2,890 k-points, spin-polarised, 6 steps): 55 s on 16 vCPUs (Intel Xeon)"}, {"method": "PBE", "program": "our DFT code", "values": {"volume": 26.3, "a": 3.83, "c": 6.21}, "magnetic_order": "ferromagnetic", "vCPU_hours": 0.54, "longest_run": "Our DFT code, PBE relaxation (6 atoms, 512 k-points, spin-polarised, 6 steps): 24 s on 16 vCPUs (AMD EPYC)"}, {"method": "PBEsol", "program": "our DFT code", "values": {"volume": 24.3, "a": 3.75, "c": 5.986}, "magnetic_order": "ferromagnetic", "vCPU_hours": 0.61, "longest_run": "Our DFT code, PBEsol relaxation (12 atoms, 900 k-points, spin-polarised, 4 steps): 33 s on 16 vCPUs (AMD EPYC)"}, {"method": "revPBE", "program": "our DFT code", "caution": "Some of these results are doubtful; see the notes after them.", "values": {"volume": 39.33}, "magnetic_order": "antiferromagnetic", "vCPU_hours": 1.1, "longest_run": "Our DFT code, revPBE single point (12 atoms, 144 k-points, spin-polarised, light settings): 29 s on 16 vCPUs (Intel Xeon)", "notes_on_the_results": {"notes": ["Its relaxed structure has space group C2/m.", "Its layers, chains or molecules are all but unbound in this functional, so its volume probably depends on where the relaxation stopped."]}}, {"method": "RPBE", "program": "our DFT code", "caution": "Some of these results are doubtful; see the notes after them.", "values": {"volume": 36.23}, "magnetic_order": "antiferromagnetic", "vCPU_hours": 0.84, "longest_run": "Our DFT code, RPBE relaxation (6 atoms, 480 k-points, spin-polarised, 5 steps): 27 s on 16 vCPUs (Intel Xeon)", "notes_on_the_results": {"notes": ["Its relaxed structure has space group C2/m.", "Its layers, chains or molecules are all but unbound in this functional, so its volume probably depends on where the relaxation stopped."]}}], "GGAs with dispersion forces": [{"method": "BEEF-vdW", "program": "VASP 6.6.1", "values": {"volume": 27.3, "a": 3.873, "c": 6.306}, "magnetic_order": "ferromagnetic"}, {"method": "optB86b-vdW", "program": "VASP 6.6.1", "values": {"volume": 25.3, "a": 3.8, "c": 6.069}, "magnetic_order": "ferromagnetic"}, {"method": "optB88-vdW", "program": "VASP 6.6.1", "values": {"volume": 26.15, "a": 3.839, "c": 6.147}, "magnetic_order": "ferromagnetic"}, {"method": "PBE+D3", "program": "our DFT code", "caution": "Some of these results are doubtful; see the notes after them.", "values": {"volume": 24.08, "a": 3.747, "c": 5.941}, "magnetic_order": "ferromagnetic", "vCPU_hours": 0.79, "longest_run": "Our DFT code, PBE+D3 relaxation (12 atoms, 900 k-points, spin-polarised, 4 steps): 89 s on 16 vCPUs (Intel Xeon)"}, {"method": "rev-vdW-DF2", "program": "VASP 6.6.1", "values": {"volume": 25.34, "a": 3.803, "c": 6.069}, "magnetic_order": "ferromagnetic"}, {"method": "revPBE+D3", "program": "our DFT code", "caution": "Some of these results are doubtful; see the notes after them.", "values": {"volume": 23.17, "a": 3.708, "c": 5.837}, "magnetic_order": "ferromagnetic", "vCPU_hours": 0.64, "longest_run": "Our DFT code, revPBE+D3 relaxation (12 atoms, 320 k-points, spin-polarised, 3 steps): 36 s on 16 vCPUs (Intel Xeon)"}, {"method": "rVV10", "program": "VASP 6.6.1", "values": {"volume": 26.83, "a": 3.878, "c": 6.179}, "magnetic_order": "ferromagnetic"}, {"method": "vdW-DF-cx", "program": "VASP 6.6.1", "values": {"volume": 24.68, "a": 3.77, "c": 6.016}, "magnetic_order": "ferromagnetic, undecided"}, {"method": "vdW-DF2", "program": "VASP 6.6.1", "values": {"volume": 29.85, "a": 3.993, "c": 6.487}, "magnetic_order": "ferromagnetic"}, {"method": "vdW-DF3-opt2", "program": "VASP 6.6.1", "values": {"volume": 25.14, "a": 3.795, "c": 6.046}, "magnetic_order": "ferromagnetic"}], "meta-GGAs": [{"method": "LAK", "program": "VASP 6.6.1", "values": {"volume": 29.15, "a": 4.01, "c": 6.278}, "magnetic_order": "antiferromagnetic"}, {"method": "MS2", "program": "VASP 6.6.1", "notes": ["In our tests on magnetic metals, MS2's runs in VASP on one structure settled in states up to 0.17 eV per atom apart."], "values": {"volume": 25.12, "a": 3.795, "c": 6.042}, "magnetic_order": "ferromagnetic"}, {"method": "revTPSS", "program": "VASP 6.6.1", "values": {"volume": 25.16, "a": 3.766, "c": 6.145}, "magnetic_order": "ferromagnetic, undecided"}, {"method": "r²SCAN", "program": "our DFT code", "values": {"volume": 26.86, "a": 3.862, "c": 6.237}, "magnetic_order": "ferromagnetic, undecided", "vCPU_hours": 0.57, "longest_run": "Our DFT code, r²SCAN relaxation (6 atoms, 1,734 k-points, spin-polarised, 6 steps): 29 s on 16 vCPUs (AMD EPYC)"}, {"method": "r²SCAN", "program": "VASP 6.6.1", "values": {"volume": 26.79, "a": 3.855, "c": 6.247}, "magnetic_order": "ferromagnetic, undecided"}, {"method": "r²SCAN+D3", "program": "our DFT code", "caution": "Some of these results are doubtful; see the notes after them.", "values": {"volume": 25.71, "a": 3.827, "c": 6.08}, "magnetic_order": "ferromagnetic, undecided", "vCPU_hours": 0.54, "longest_run": "Our DFT code, r²SCAN+D3 relaxation (6 atoms, 1,734 k-points, spin-polarised, 5 steps): 22 s on 16 vCPUs (AMD EPYC)"}, {"method": "r²SCAN+D4", "program": "our DFT code", "values": {"volume": 26.07, "a": 3.84, "c": 6.127}, "magnetic_order": "ferromagnetic, undecided", "vCPU_hours": 0.59, "longest_run": "Our DFT code, r²SCAN+D4 single point (12 atoms, 144 k-points, spin-polarised, light settings): 32 s on 16 vCPUs (Intel Xeon)"}, {"method": "r²SCAN+rVV10", "program": "our DFT code", "values": {"volume": 25.99, "a": 3.837, "c": 6.116}, "magnetic_order": "ferromagnetic, undecided", "vCPU_hours": 0.33, "H100_GPU_hours": 0.0024, "longest_run": "Our DFT code, r²SCAN+rVV10 relaxation (3 atoms, 3,468 k-points, spin-polarised, 4 steps): 46 s on 4 vCPUs (Intel Xeon 6975P-C)"}, {"method": "SCAN", "program": "VASP 6.6.1", "values": {"volume": 26.3, "a": 3.828, "c": 6.217}, "magnetic_order": "ferromagnetic, undecided"}], "functionals with a Hubbard U": [{"method": "PBE+U", "program": "our DFT code", "values": {"volume": 27.22, "a": 4.052, "c": 5.743}, "magnetic_order": "antiferromagnetic", "vCPU_hours": 0.57, "longest_run": "Our DFT code, PBE+U relaxation (6 atoms, 576 k-points, spin-polarised, 6 steps): 18 s on 16 vCPUs (AMD EPYC)"}], "hybrid functionals": [{"method": "B3LYP", "program": "our DFT code", "values": {"volume": 29.44, "a": 3.981, "c": 6.437}, "magnetic_order": "antiferromagnetic, undecided", "vCPU_hours": 8.2, "longest_run": "Our DFT code, B3LYP relaxation (6 atoms, 192 k-points, spin-polarised, 7 steps): 9.4 min on 16 vCPUs (AMD EPYC)"}, {"method": "HSE06+D3", "program": "our DFT code", "caution": "Some of these results are doubtful; see the notes after them.", "values": {"volume": 23.86, "a": 3.782, "c": 5.778}, "magnetic_order": "antiferromagnetic, undecided", "vCPU_hours": 7.2, "H100_GPU_hours": 0.0024, "longest_run": "Our DFT code, HSE06+D3 relaxation (6 atoms, 192 k-points, spin-polarised, 7 steps): 9.9 min on 16 vCPUs (AMD EPYC)"}, {"method": "HSEsol", "program": "our DFT code", "values": {"volume": 25.12, "a": 3.839, "c": 5.905}, "magnetic_order": "antiferromagnetic, undecided", "vCPU_hours": 10.0, "longest_run": "Our DFT code, HSEsol relaxation (3 atoms, 384 k-points, spin-polarised, 8 steps): 15 min on 16 vCPUs (Intel Xeon)"}, {"method": "PBE0", "program": "our DFT code", "values": {"volume": 26.41, "a": 3.876, "c": 6.09}, "magnetic_order": "antiferromagnetic, undecided", "vCPU_hours": 7.1, "longest_run": "Our DFT code, PBE0 relaxation (6 atoms, 192 k-points, spin-polarised, 6 steps): 8.2 min on 16 vCPUs (AMD EPYC)"}, {"method": "r²SCAN0", "program": "our DFT code", "values": {"volume": 26.94, "a": 3.904, "c": 6.123}, "magnetic_order": "antiferromagnetic, undecided", "vCPU_hours": 6.4, "longest_run": "Our DFT code, r²SCAN0 relaxation (6 atoms, 192 k-points, spin-polarised, 5 steps): 7.4 min on 16 vCPUs (AMD EPYC)"}, {"method": "r²SCANh", "program": "our DFT code", "values": {"volume": 26.88, "a": 3.893, "c": 6.144}, "magnetic_order": "antiferromagnetic, undecided", "vCPU_hours": 4.9, "longest_run": "Our DFT code, r²SCANh relaxation (6 atoms, 192 k-points, spin-polarised, 5 steps): 5.4 min on 16 vCPUs (AMD EPYC)"}]}, "without_a_value": [{"methods": ["OFR2 in VASP"], "why": "It gave no result. The electrons did not reach self-consistency."}], "notes_on_the_results": {"notes_on_several_methods": [{"methods": ["PBE+D3", "revPBE+D3", "r²SCAN+D3", "HSE06+D3"], "note": "D3's coefficients change steeply with this crystal's size, which may have given it a false cell, energy, modulus or magnetic order."}]}}